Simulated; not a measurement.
{"formula": "Mg6SnO8", "space_group": "Fm-3m", "property": "point defect", "of": {"defect": "Al on Mg's site"}, "method": {"name": "HSE06 supercell at one k-point, with the atoms held where r²SCAN left them after a search in PBEsol, and corrected for its size", "program": "VASP 6.6.1, with our DFT code for the band gap and the permittivities, and pydefect 0.10.1 for the correction"}, "notes": ["Charges from +1 to −1 were calculated, in a supercell of 90 atoms whose images lie 10.5 Å apart. There, at one mean-value k-point, away from Γ, VASP relaxed eleven defect structures with PBEsol, and then, with r²SCAN, the best at each charge that the defect held. A relaxation stops, often at its first step in the second functional, once it is predicted to gain under 4 meV more in the first or 8 meV in the second, and that gain is counted. One that runs out of steps may have up to 50 meV left. The size correction (after Kumagai and Oba) uses a static permittivity of 9.7.", "Only the nearest neighbours are listed, so longer bonds may be left out.", "The remaining notes are on the crystal's structure and ground state.", "The gap in r²SCAN is typically 20 to 30% too narrow, by our tests."], "caution": "Some of these results are doubtful; see the notes after them.", "structure": {"cell": {"a": 8.537}, "sites": [["Mg", "24d", 0, 0.25, 0.25], ["Sn", "4a", 0, 0, 0], ["O", "8c", 0.25, 0.25, 0.25], ["O", "24e", 0.2391, 0, 0]], "relaxed_in": "r²SCAN", "starting_structure": "a guess, made by putting other elements into a known structure and scaling its cell"}, "values": {"host_band_gap_eV": 5.57, "stable_charges": [1, 0], "further_charges_may_be_stable": true, "transition_levels": [{"charges": "+1/0", "above_valence_band_eV": 5.52, "below_conduction_band_eV": 0.05, "kind": "shallow donor"}]}, "ground_state": {"method": "r²SCAN", "program": "our DFT code", "energy_above_hull_meV_per_atom": 64, "magnetic_order": "none"}, "notes_on_the_results": {"notes": ["The perfect crystal gains by a distortion that a defect or a carrier set off in another calculation, so it is probably unstable at 0 K, and these numbers are for the undistorted form.", "VASP then ran HSE06 on two of the defect's structures and on the perfect cell, with the atoms held. Those are the states that were stable in r²SCAN or might become so, and the hybrid hasn't tested any other charge. The valence-band top is the perfect cell's highest level, moved by r²SCAN's step from its k-point to the true top, and the gap of 5.6 eV is HSE06's by our DFT code. These values leave out spin–orbit coupling, which hardly changes the ground state's gap.", "As the Fermi level rises through the gap, the defect's charge goes from +1 to 0. (+1/0) is shallow: no deeper state of its electron was found, and a hydrogen-like model with a calculated band mass of 0.36 free-electron masses binds it by roughly 0.052 eV. No negative state was found to be stable in the gap (but no starting structure put a second electron into the first one's distortion).", "Counting from the valence-band top, the study from r²SCAN's energies, in the same gap, has (+1/0) at 5.30 eV. That study's energy at a charge of 0 isn't plain r²SCAN's, whose self-interaction tends to spread a carrier. The trapped electron's energy is taken from its orbital, as calculated in the same structure without that carrier. Not all of that study's levels are settled.", "At a charge of +1, it has 6 O at 1.99 Å, where Mg had 6 O at 2.14 Å.", "At a charge of −1 the extra electrons spread widely from each of the search's usual starting structures that settled in PBEsol, whose conduction band lies too low. So four distorted starting structures were relaxed again at a k-point where that band lies 0.90 eV higher. The lowest structure that kept those electrons localised was relaxed in r²SCAN at the usual k-point, and kept them there too.", "A shallow level's depth isn't the hybrid's own, since the model takes its mass and permittivity from the study in r²SCAN. HSE06 often makes so wide a gap too narrow, by a few tenths of an eV or, in the widest, by over 2 eV, so levels may lie further from one edge or both than is given, and one just inside the true gap may be missed."], "on_the_method": {"known_error": "Twenty donors' levels were 0.13 eV from measured ones on average, but the eight deeper than 0.1 eV were 0.3 off and the worst 1.2."}}, "run_times": {"this_property": ["Our DFT code, HSE06 single point with band energies (15 atoms, 3×3×3 k-mesh, bands at 1 k-point): 12 s on 16 vCPUs (AMD EPYC).", "Our DFT code, r²SCAN single point with band energies (15 atoms, 5×5×5 k-mesh, bands at 4 k-points): 4 s on 4 vCPUs (AMD EPYC).", "Our DFT code, r²SCAN DFPT Γ-point phonons, permittivity and Born charges with their ground state (15 atoms, 4×4×4 k-mesh, further k-points of its own for the field's response): 16 s on 16 vCPUs (AMD EPYC).", "pydefect, finite-size charge corrections, 15 runs: 2 to 3 s each on 4 vCPUs (AMD EPYC), summing to 34 s.", "Its runs, timed or not, include those on the perfect crystal, and the semilocal search for the defect's structures."]}}